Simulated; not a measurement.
{"formula": "K3Nd2YSe6", "space_group": "C2/m", "property": "effective masses", "method": {"name": "r²SCAN+rVV10 without spin–orbit coupling or phonons, as the bare bands' conductivity masses, averaged over each edge's carriers at 300 K", "program": "Our DFT code and BoltzTraP2 26.3.1", "known_error": "We have no test with 4f electrons in the core, and in our tests against HSE06 with spin–orbit coupling, r²SCAN's mean masses were 8% off for the electrons of 12 semiconductors and 13% off for the holes of nine, which were mostly too light."}, "notes": ["A carrier's mass is the harmonic mean over directions.", "The distance to the next band is the least at one k-point, among the states within 0.1 eV of the edge.", "Real 4f levels, which are left out, can lie within the gap, and then take the place of a band edge.", "Coordinates of k are in the reciprocal axes of the conventional cell.", "The remaining notes are on the crystal's structure and ground state.", "Nd is calculated as trivalent, with its 4f electrons held in the core, so their moment and levels are left out. Its PAW file is pslibrary's, regenerated with an added f projector that was set by agreement with VASP.", "The gap in r²SCAN+rVV10 is usually too narrow, but the 4f levels that are left out, above all Pr's and Tb's, can really lie inside a wide gap, and make the real one narrower still."], "structure": {"cell": {"a": 7.393, "b": 12.805, "c": 7.957, "beta": 108.06}, "sites": [["K", "2a", 0, 0, 0], ["K", "4g", 0, 0.3318, 0], ["Nd", "4h", 0, 0.1665, 0.5], ["Y", "2d", 0, 0.5, 0.5], ["Se", "4i", 0.2452, 0, 0.7124], ["Se", "8j", 0.2336, 0.3371, 0.7121]], "relaxed_in": "r²SCAN+rVV10", "starting_structure": "a calculated one from the Alexandria database"}, "values": {"electron_mass_mₑ": 0.54, "electron_masses_by_direction_mₑ": {"along b": 0.48, "along a": 0.48, "normal to the ab plane": 0.73}, "electron_density_of_states_mass_mₑ": 1.4, "effective_density_of_conduction_states_at_300_K_per_cm3": 4e+19, "conduction_bottom_at": "zone-boundary point k = (0, 1, 0)", "distance_to_the_next_conduction_band_eV": 0.35, "hole_mass_mₑ": 0.74, "hole_masses_by_direction_mₑ": {"along b": 0.54, "along a": 0.54, "normal to the ab plane": 2.8}, "hole_density_of_states_mass_mₑ": 1.4, "effective_density_of_valence_states_at_300_K_per_cm3": 4.1e+19, "valence_top_at": "Γ", "distance_to_the_next_valence_band_eV": 0.0}, "ground_state": {"method": "r²SCAN+rVV10", "program": "our DFT code", "energy_above_hull_meV_per_atom": 3, "magnetic_order_without_4f_moments": "none"}, "notes_on_the_results": {"notes": ["Two bands meet at the valence top, to within 5 meV."]}, "run_times": {"this_property": ["Our DFT code, r²SCAN+rVV10 single point with band energies, 6 runs (12 atoms, 3×3×3 k-mesh): from 13 s (bands at 53 k-points) to 28 s (bands at 288 k-points) on 16 vCPUs (Intel Xeon), summing to 2.2 min.", "BoltzTraP2, band interpolation and Boltzmann transport (12 atoms, 6 bands, 773 irreducible k-points): 29 s on 4 vCPUs (AMD EPYC).", "Together these used 38 vCPU-minutes."]}}